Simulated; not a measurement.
{"formula": "YScPdAu", "space_group": "Amm2", "property": "relaxed structure and formation energy", "method": {"name": "r²SCAN", "program": "our DFT code", "known_error": "On alloys and other crystals with few anions or none in our tests, it missed measured formation enthalpies by 0.05 eV per atom and volumes by 1.5% on average. Its competing phases and elements may have used any of our builds. Put on one zero, their energies agreed within 0.13 meV per atom in nine of ten, but about one magnetic run in fifty ended in another state."}, "notes": ["A learned potential took the relaxation's first steps, and DFT finished it. No distortion of lower symmetry was looked for, except any that an order of spins or orbitals brings, so the crystal may be unstable against one.", "The values with spin–orbit coupling rest on a further run, with no atom moved. All the others leave it out. In our tests on six compounds, our DFT code and VASP differed by 0.01 eV per atom on average in the coupling's effect on the formation energy.", "The hull is built from a list of measured and predicted phases of these elements, in the same method. Most of those were relaxed by a learned potential and then loosely by DFT, which in a few left the potential's cell as it was.", "In our tests the cohesive energies of 22 transition metals missed by 0.4 eV per atom on average, and a compound carries its elements' errors in proportion.", "The states at the Fermi level are averaged over about 0.1 eV.", "Our list of phases has no other structure of this formula, so none was compared."], "structure": {"cell": {"a": 4.605, "b": 3.599, "c": 10.261}, "sites": [["Y", "2a", 0, 0, 0], ["Sc", "2b", 0.5, 0, 0.2787], ["Pd", "2a", 0, 0, 0.7296], ["Au", "2b", 0.5, 0, 0.5591]], "relaxed_in": "r²SCAN", "before_relaxation": {"source": "a calculated one from the Alexandria database", "space_group": "Amm2", "cell": {"a": 4.625, "b": 3.609, "c": 10.357}, "sites": [["Y", "2a", 0, 0, 0], ["Sc", "2b", 0.5, 0, 0.2794], ["Pd", "2a", 0, 0, 0.7301], ["Au", "2b", 0.5, 0, 0.5588]]}}, "values": {"formation_energy_eV_per_atom": -0.88, "energy_above_hull_meV_per_atom": 52, "cohesive_energy_eV_per_atom": 4.8, "band_gap_eV": 0.0, "states_at_fermi_level_per_eV_per_atom": 0.6, "unenhanced_sommerfeld_coefficient_mJ_per_K2_per_mol_of_atoms": 1.41, "density_g_per_cm3": 8.54, "volume_Å3_per_atom": 21.26, "magnetic_order": "none", "formation_energy_with_spin_orbit_eV_per_atom": -0.902, "band_gap_with_spin_orbit_eV": 0.0, "states_at_fermi_level_with_spin_orbit_per_eV_per_atom": 0.57, "dimensions_of_bonding": 3, "is_polar": true, "nearest_neighbours_Å": {"Y–Pd": 2.77, "Sc–Au": 2.88}, "neighbours": {"Y": "3 Pd (1 at 2.77 and 2 at 2.96 Å), 4 Au at 2.98 Å, 2 Y at 3.60 Å and 6 Sc (2 at 3.67 and 4 at 3.70 Å)", "Sc": "3 Au at 2.88 Å, 4 Pd at 2.97 Å, 2 Sc at 3.60 Å and 6 Y (2 at 3.67 and 4 at 3.70 Å)", "Pd": "3 Y (1 at 2.77 and 2 at 2.96 Å), 2 Au at 2.89 Å and 4 Sc at 2.97 Å", "Au": "3 Sc at 2.88 Å, 2 Pd at 2.89 Å and 4 Y at 2.98 Å"}, "shortest_distances_of_other_pairs_Å": {"Pd–Pd": 3.6, "Au–Au": 3.6}, "lowest_mixture_of_other_formulas": [{"formula": "YAu", "space_group": "Cmcm", "share_of_atoms": 0.5, "formation_energy_eV_per_atom": -0.957, "structure_is_from": "the Materials Project"}, {"formula": "ScPd", "space_group": "Pm-3m", "share_of_atoms": 0.5, "formation_energy_eV_per_atom": -0.908, "structure_is_from": "the Materials Project"}], "energy_above_that_mixture_meV_per_atom": 52}, "notes_on_the_results": {"notes": ["The formation energy is relative to hcp Y (ferromagnetic in r²SCAN, unlike the real metal; the moments lower that metal by about 40 meV per Y atom), hcp Sc (ferromagnetic in r²SCAN, unlike the real metal; the moments lower that metal by about 40 meV per Sc atom), fcc Pd (ferromagnetic in r²SCAN, unlike the real metal; the moments lower that metal by about 10 meV per Pd atom) and fcc Au.", "No lower state came from starting with parallel or opposed spins."]}, "run_times": {"relaxation_and_ground_state": ["The learned potential PET-MAD, first guess at the structure, which DFT may not use (4 atoms): 11 s on 4 vCPUs (Intel Xeon).", "Our DFT code, r²SCAN single point, 11 runs: from 8 s (4 atoms, 420 k-points, light settings) to 34 s (8 atoms, 192 k-points, spin-polarised, light settings) on 4 vCPUs (AMD EPYC), summing to 3.6 min.", "Our DFT code, r²SCAN relaxation (4 atoms, 432 k-points, 6 steps): 19 s on 4 vCPUs (AMD EPYC).", "Our DFT code, r²SCAN relaxation (4 atoms, 2,700 k-points, 4 steps): 30 s on 16 vCPUs (AMD EPYC).", "Our DFT code, r²SCAN single point with band energies (4 atoms, 540 k-points, bands at 419 k-points): 23 s on 4 vCPUs (AMD EPYC).", "Our DFT code, r²SCAN single point with density of states (4 atoms, 1,944 k-points): 37 s on 4 vCPUs (AMD EPYC).", "Our DFT code, r²SCAN+SOC single point with density of states (4 atoms, 1,944 k-points): 38 s on 16 vCPUs (AMD EPYC).", "Together these used 39 vCPU-minutes."]}}